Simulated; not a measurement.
{"formula": "NaAl(SO4)2", "space_group": "C2/m", "property": "band gap under pressure", "method": {"name": "r²SCAN, from cells of slightly less and more volume with the shape and atoms relaxed, at 0 K", "program": "dft", "known_error": "In our tests of r²SCAN on nine mostly stiff crystals without moments, the gap's dE/d ln V was on average 1.0 eV from the measured one and its dE/dP 7 meV per GPa, though a soft crystal's error per GPa can be many times that."}, "notes": ["The remaining notes are on the crystal's structure and ground state.", "The gap in r²SCAN is typically 20 to 30% too narrow, by our tests."], "caution": "The crystal's structure or ground state is in some doubt; see the notes after the results.", "values": {"gap_slope_with_pressure_meV_per_GPa": 110, "gap_slope_with_log_volume_eV": -4.13, "least_direct_gap_slope_with_log_volume_eV": -4.86, "hydrostatic_bulk_modulus_GPa": 37.6}, "structure": {"cell": {"a": 7.862, "b": 5.042, "c": 7.038, "beta": 92.43}, "sites": [["Na", "2a", 0, 0, 0], ["Al", "2c", 0, 0, 0.5], ["S", "4i", 0.3611, 0, 0.716], ["O", "4i", 0.2308, 0, 0.559], ["O", "4i", 0.2936, 0, 0.9027], ["O", "8j", 0.0295, 0.2605, 0.3074]], "relaxed_in": "r²SCAN", "starting_structure": "a calculated one from the Materials Project"}, "ground_state": {"method": "r²SCAN", "program": "dft", "energy_above_hull_meV_per_atom": 0, "band_gap_eV": 6.6, "magnetic_order": "none"}, "notes_on_the_results": {"notes": ["With 2% less and more volume (steps of 0.02 in ln V), and the shape and atoms relaxed, the pressure changes by +0.82 and −0.68 GPa, which is a bulk modulus of 37.6 GPa. Each 1% of volume changes a by 0.26%, b by 0.04% and c by 0.68%, and the angles too.", "The r²SCAN gap changes by +83 meV when squeezed and by −82 meV when stretched, so dE/d ln V is −4.13 eV and dE/dP is 109.9 meV per GPa.", "The least direct gap changes by +97 meV when squeezed and by −97 meV when stretched, so its dE/d ln V is −4.86 eV and its dE/dP is 129.2 meV per GPa.", "The remaining notes are on the crystal's structure and ground state.", "Learned potentials relaxed some other structures of this formula and put them higher, and DFT didn't calculate them, so one may still be lower."]}, "run_times": {"this_property": ["r²SCAN relaxation in a fixed cell, 7 runs (12 atoms, 288 k-points): from 7 s (3 steps) to 37 s (8 steps) on 16 vCPUs, summing to 2.5 min.", "r²SCAN single point with band energies, 3 runs (12 atoms): from 4 s (75 k-points, bands at 42 k-points) to 20 s (75 k-points, bands at 71 k-points) on 4 vCPUs, summing to 28 s.", "Together these used 41 vCPU-minutes."]}}